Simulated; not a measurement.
{"formula": "Fe7Ga", "space_group": "I4/mmm", "property": "magnetic ground state among collinear orders", "method": {"name": "r²SCAN", "program": "dft", "known_error": "On metals of V to Ni other than oxides and halides in our tests, it told rightly whether a magnet has a net moment or is an antiferromagnet in 82 of 96, made strong magnets' net moments 14% too large on average, and gave moments to 13 of 22 that have no magnetic order. Its competing phases and elements may have used one too. Put on one zero, their energies agreed within 0.13 meV per atom in nine of ten, but about one magnetic run in fifty ended in another state."}, "notes": ["The moments are spins alone, and a site's is that within a sphere whose radius is about 0.4 of its atom's shortest bond.", "A label such as Fe1 counts that element's sites, in the structure's order.", "Moments that are too large can reverse the polarisation's sign, as they do in iron.", "r²SCAN puts the magnetic metals Cr, Fe and Co too low in energy beside many of their compounds, so one that has been made can seem unstable, most of all where that element is among its competing phases.", "In our tests r²SCAN made most magnetic metals' net moments too large, a few by over half. A weak moment can be several times too large, and even a large one may not be real."], "caution": "Some of these results are doubtful; see the notes after them.", "structure": {"cell": {"a": 4.062, "c": 11.517}, "sites": [["Fe", "2a", 0, 0, 0], ["Fe", "4e", 0, 0, 0.2511], ["Fe", "8g", 0, 0.5, 0.1282], ["Ga", "2b", 0, 0, 0.5]], "relaxed_in": "r²SCAN", "starting_structure": "a calculated one from the Alexandria database"}, "values": {"magnetic_order": "ferromagnetic", "kind_of_order_is_decided_in_this_method": true, "net_moment_μB_per_formula_unit": 17.8, "magnetisation_T": 2.18, "site_moments_μB": {"Fe1": 2.59, "Fe2": 2.71, "Fe3": 2.71, "Ga": -0.12}, "spin_polarisation_at_fermi_level_percent": -35, "list_of_orders": [{"order": "parallel spins", "energy_meV_per_magnetic_atom": 0}, {"order": "spins opposed in none of the Fe2–Fe3 pairs at 2.46 Å, none at 2.48 Å and half of the Fe1–Fe3 pairs at 2.51 Å", "energy_meV_per_magnetic_atom": 87}, {"order": "spins opposed in 1/4 of the Fe2–Fe3 pairs at 2.46 Å, 1/4 at 2.48 Å and 1/4 of the Fe1–Fe3 pairs at 2.51 Å", "energy_meV_per_magnetic_atom": 156}, {"order": "spins opposed in all of the Fe2–Fe3 pairs at 2.46 Å, none at 2.48 Å and none of the Fe1–Fe3 pairs at 2.51 Å", "energy_meV_per_magnetic_atom": 203}]}, "ground_state": {"method": "r²SCAN", "program": "dft", "energy_above_hull_meV_per_atom": 3}, "notes_on_the_results": {"notes": ["By their coarse meshes of k-points, the list's energies can be several meV off.", "The polarisation is averaged over about 0.1 eV, and is negative since it favours the minority spin.", "This is the lowest state found from 23 collinear starts. The list's distances and energies, per Fe, are from rougher runs with fewer k-points, on the structure relaxed from parallel spins. With the two compared states relaxed and with the full k-points, the best other state lies 82 meV per Fe higher. The list leaves out further states, from +183 up."]}}